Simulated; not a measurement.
{"formula": "Hf7B6C3", "space_group": "Cmmm", "property": "electric field gradients and quadrupole couplings", "method": {"name": "r²SCAN", "program": "dft", "known_error": "In our tests on 74 crystals, 83 quadrupole couplings of various elements lay typically 10% from the measured ones, and within 25% four times in five, though small ones can be far off."}, "notes": ["The gradients are for atoms at rest. Vzz is the tensor's principal value of largest size. A coupling is the size of eQVzz/h, for the isotope's tabulated quadrupole moment Q (Stone, IAEA, INDC(NDS)-0833, 2021). A site's number counts its element's sites in the structure's order.", "Spin–orbit coupling is left out, which can move the gradients at and beside Hf. In our tests it moved some heavy elements' by next to nothing, and Bi's in Bi₂Se₃ by over half."], "structure": {"cell": {"a": 3.201, "b": 34.505, "c": 3.39}, "sites": [["Hf", "2a", 0, 0, 0], ["Hf", "4i", 0, 0.132, 0], ["Hf", "4i", 0, 0.2897, 0], ["Hf", "4j", 0, 0.4355, 0.5], ["B", "4j", 0, 0.1839, 0.5], ["B", "4j", 0, 0.2368, 0.5], ["B", "4j", 0, 0.3431, 0.5], ["C", "2c", 0.5, 0, 0.5], ["C", "4i", 0, 0.0677, 0]], "relaxed_in": "r²SCAN", "starting_structure": "a calculated one, made by putting other elements into a structure from the Materials Project or the Crystallography Open Database and relaxing it with the learned potential PET-OMat"}, "values": {"sites": {"Hf1": {"Vzz_1e21_V_per_m2": -4.57, "asymmetry": 0.29, "isotope": "177Hf", "quadrupole_coupling_size_MHz": 372, "highest_NQR_line_MHz": 79.1}, "Hf2": {"Vzz_1e21_V_per_m2": -20.0, "asymmetry": 0.53, "isotope": "177Hf", "quadrupole_coupling_size_MHz": 1633, "highest_NQR_line_MHz": 340}, "Hf3": {"Vzz_1e21_V_per_m2": 8.18, "asymmetry": 0.44, "isotope": "177Hf", "quadrupole_coupling_size_MHz": 666, "highest_NQR_line_MHz": 140}, "Hf4": {"Vzz_1e21_V_per_m2": 17.0, "asymmetry": 0.07, "isotope": "177Hf", "quadrupole_coupling_size_MHz": 1388, "highest_NQR_line_MHz": 297}, "B1": {"Vzz_1e21_V_per_m2": -0.2, "asymmetry": 0.41, "Vzz_axis": "along c", "isotope": "11B", "quadrupole_coupling_size_MHz": 0.193, "highest_NQR_line_MHz": 0.099}, "B2": {"Vzz_1e21_V_per_m2": 0.12, "asymmetry": 0.02, "Vzz_axis": "along a", "isotope": "11B", "quadrupole_coupling_size_MHz": 0.119, "highest_NQR_line_MHz": 0.059}, "B3": {"Vzz_1e21_V_per_m2": -0.41, "asymmetry": 0.36, "Vzz_axis": "along c", "isotope": "11B", "quadrupole_coupling_size_MHz": 0.405, "highest_NQR_line_MHz": 0.207}, "C1": {"Vzz_1e21_V_per_m2": -1.18, "asymmetry": 0.09}, "C2": {"Vzz_1e21_V_per_m2": -0.41, "asymmetry": 0.61}}}, "ground_state": {"method": "r²SCAN", "program": "dft", "energy_above_hull_meV_per_atom": 41, "magnetic_order": "none"}, "notes_on_the_results": {"notes": ["By Löwdin's projections, B1's p orbital along the axis of Vzz holds 0.94 electrons, and the two across it 0.84 each on average; B2's p orbital along the axis of Vzz holds 0.83 electrons, and the two across it 0.88 each on average; B3's p orbital along the axis of Vzz holds 0.95 electrons, and the two across it 0.87 each on average. These counts move charge from anions to cations, so they compare only between sites with like neighbours, and to about 0.03 electron. In our tests an imbalance of under 0.2 electron followed the gradient poorly.", "At Hf1, Hf2, Hf3, Hf4, C1 and C2, a coarser mesh of k-points may change the gradient by up to a quarter, or by 0.04 × 10²¹ V/m² where it is small."]}, "run_times": {"this_property": ["r²SCAN single point with electric field gradients, 2 runs (16 atoms): 20 s (675 k-points) and 25 s (1,280 k-points) on 16 vCPUs (AMD EPYC).", "r²SCAN single point (16 atoms, 675 k-points): 22 s on 16 vCPUs (AMD EPYC).", "Together these used 18 vCPU-minutes."]}}